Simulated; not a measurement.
{"formula": "Zr6NS", "space_group": "R32", "property": "relaxed structure and formation energy", "method": {"name": "r²SCAN", "program": "dft", "known_error": "On compounds other than oxides and halides in our tests, it missed measured formation enthalpies by 0.06 eV per atom and volumes by 1.6% on average. Its competing phases and elements may have used any of our builds. Put on one zero, their energies agreed within 0.13 meV per atom in nine of ten, but about one magnetic run in fifty ended in another state."}, "notes": ["A learned potential took the relaxation's first steps, and DFT finished it. No distortion of lower symmetry was looked for, except any that an order of spins or orbitals brings, so the crystal may be unstable against one.", "The hull is built from a list of measured and predicted phases of these elements, in the same method. Most of those were relaxed by a learned potential and then loosely by DFT, which in a few left the potential's cell as it was.", "In our tests the cohesive energies of 22 transition metals missed by 0.4 eV per atom on average, and a compound carries its elements' errors in proportion.", "The states at the Fermi level are averaged over about 0.1 eV.", "A label such as Zr1 counts that element's sites, in the structure's order.", "The formation energy is relative to ω-Zr (lower in r²SCAN than its usual form), N₂ molecules and orthorhombic S₈."], "values": {"formation_energy_eV_per_atom": -0.939, "energy_above_hull_meV_per_atom": 50, "cohesive_energy_eV_per_atom": 6.18, "band_gap_eV": 0.0, "states_at_fermi_level_per_eV_per_atom": 0.58, "unenhanced_sommerfeld_coefficient_mJ_per_K2_per_mol_of_atoms": 1.37, "density_g_per_cm3": 6.14, "volume_Å3_per_atom": 20.06, "magnetic_order": "none", "dimensions_of_bonding": 3, "is_polar": false, "nearest_neighbours_Å": {"Zr–N": 2.25, "Zr–S": 2.47}, "neighbours": {"Zr1": "2 S at 2.47 Å (131° apart) and 12 Zr at 3.23 to 3.62 Å", "Zr2": "2 N at 2.28 Å (136° apart) and 12 Zr at 3.16 to 3.52 Å", "Zr3": "1 N at 2.25 Å, 1 S at 2.48 Å (N–Zr–S 132°) and 12 Zr at 3.16 to 3.62 Å", "N": "6 Zr (3 at 2.25 and 3 at 2.28 Å) [NZr₆ octahedron]", "S": "6 Zr (3 at 2.47 and 3 at 2.48 Å) [SZr₆ octahedron, angles 87 to 94°]"}, "lowest_mixture_of_other_formulas": [{"formula": "Zr9S2", "space_group": "I4_1/amd", "share_of_atoms": 0.55, "formation_energy_eV_per_atom": -0.687, "structure_is_from": "the Materials Project"}, {"formula": "Zr2N", "space_group": "P4_2/mnm", "share_of_atoms": 0.375, "formation_energy_eV_per_atom": -1.38, "structure_is_from": "the Materials Project"}, {"formula": "Zr2S", "space_group": "Pnnm", "share_of_atoms": 0.075, "formation_energy_eV_per_atom": -1.25, "structure_is_from": "the Materials Project"}], "energy_above_that_mixture_meV_per_atom": 50}, "structure": {"cell": {"a": 5.779, "c": 33.291}, "sites": [["Zr", "9d", 0.3226, 0, 0], ["Zr", "9e", 0.3516, 0, 0.5], ["Zr", "18f", 0.008, 0.6853, 0.089], ["N", "6c", 0, 0, 0.1278], ["S", "6c", 0, 0, 0.2881]], "relaxed_in": "r²SCAN", "before_relaxation": {"source": "a calculated one, made by putting other elements into a structure from the Materials Project or the Crystallography Open Database and relaxing it with the learned potential PET-OMat", "space_group": "R32", "cell": {"a": 5.777, "c": 33.294}, "sites": [["Zr", "9d", 0.3199, 0, 0], ["Zr", "9e", 0.3498, 0, 0.5], ["Zr", "18f", 0.0092, 0.6853, 0.089], ["N", "6c", 0, 0, 0.1276], ["S", "6c", 0, 0, 0.2882]]}}, "notes_on_the_results": {"notes": ["Another structure of this formula, one from Alexandria in space group P-31c, lies 23 meV per atom below the crystal. That structure has a formation energy of −0.963 eV per atom and 20.1 Å³ per atom, and is listed with 16 atoms in its primitive cell. On its own mesh of k-points, that structure's gap is zero in r²SCAN.", "No lower state came from starting with parallel spins."]}, "run_times": {"relaxation_and_ground_state": ["The learned potential PET-MAD, first guess at the structure, which DFT may not use (16 atoms): 10 s on 4 vCPUs (AMD EPYC).", "r²SCAN single point, 4 runs (16 atoms): from 16 s (108 k-points, light settings) to 30 s (108 k-points, spin-polarised, light settings) on 4 vCPUs (AMD EPYC), summing to 95 s.", "r²SCAN single point (16 atoms, 338 k-points): 14 s on 16 vCPUs (AMD EPYC).", "r²SCAN relaxation (16 atoms, 196 k-points, 5 steps): 17 s on 16 vCPUs (AMD EPYC).", "r²SCAN single point with band energies (16 atoms, 196 k-points, bands at 94 k-points): 17 s on 16 vCPUs (AMD EPYC).", "Together these used 20 vCPU-minutes."]}}